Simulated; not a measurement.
{"formula": "Na2Zn3Cl8", "space_group": "R-3m", "property": "band gap", "method": {"name": "HSE06, without phonons or spin–orbit coupling, but for the values that name the coupling", "program": "dft"}, "notes": ["HSE06's band edges were sought on its k-mesh, at points where the ground state's bands lie at or near their edges, and where its own levels pointed to a narrower gap. So a place that symmetry doesn't fix is usually taken from those bands, and is only rough.", "Coordinates of k are in the reciprocal axes of the conventional cell."], "values": {"band_gap_eV": 5.51, "gap_type": "indirect", "valence_top_at": "near k = (0.22, 0, 0.56)", "conduction_bottom_at": "Γ", "least_direct_gap_eV": 5.55, "least_direct_gap_at": "Γ", "band_gap_with_spin_orbit_eV": 5.5}, "structure": {"cell": {"a": 7.226, "c": 19.447}, "sites": [["Na", "6c", 0, 0, 0.3406], ["Zn", "9d", 0.5, 0, 0.5], ["Cl", "6c", 0, 0, 0.0964], ["Cl", "18h", 0.1588, 0.8412, 0.2374]], "relaxed_in": "r²SCAN", "starting_structure": "a calculated one from the Open Quantum Materials Database"}, "ground_state": {"method": "r²SCAN", "program": "dft", "energy_above_hull_meV_per_atom": 44, "band_gap_eV": 4.69, "magnetic_order": "none"}, "notes_on_the_results": {"notes": ["At their nearest, the two edges' k-points lie 0.29 Å⁻¹ apart.", "The gap with spin–orbit coupling is HSE06's, less the 0.01 eV that the coupling takes from the gap in r²SCAN on this structure."], "on_the_method": {"known_error": "In our tests on ten ionic halides to which it gave 4 to 6 eV, HSE06 was 1.1 to 2.6 eV narrower than the measured band gap."}}, "run_times": {"this_property": ["HSE06 single point with band energies (13 atoms, 25 k-points, bands at 4 k-points): 28 s on 16 vCPUs (Intel Xeon).", "r²SCAN+SOC single point with band energies (13 atoms, 50 k-points, with a search for the band edges over many further k-points): 12 s on 16 vCPUs (Intel Xeon).", "Together these used 11 vCPU-minutes.", "Of these, the runs added for a study of the band edges with spin–orbit coupling (methods run: r²SCAN+SOC) used 3.2 vCPU-minutes.", "A calculation may also rest on runs that weren't added for it."]}}